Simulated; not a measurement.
{"formula": "Cs3FeO3", "space_group": "P2_1/c", "property": "refractive index and optical absorption", "method": {"name": "r²SCAN+U by independent particles, moved to HSE06's gap, without excitons, local fields, phonons or spin–orbit coupling", "program": "dft", "known_error": "We have no test on magnets, and in our tests on 54 other crystals with direct gaps over 1.2 eV, it missed the refractive index measured below the gap by 3% on average."}, "notes": ["In a magnet one shift for all transitions is crude, and those within an ion's own shell, which colour many such crystals, are missing.", "The onsets share the error of HSE06's gap. In our tests on 44 magnetic insulators of 3d metals, HSE06 missed the measured gap, mostly an edge of absorption, by 0.7 eV on average, and was usually too wide.", "The remaining notes are on the crystal's structure and ground state.", "In our tests on oxides, the gap in r²SCAN with a U missed measured ones by 0.5 eV on average, and was about as often too wide as too narrow.", "r²SCAN+U can choose the wrong magnetic order, or give one to a crystal that really has none."], "values": {"refractive_index_at_long_wavelengths": 1.84, "electronic_permittivity": 3.4, "refractive_index_at_589_nm": 1.9, "refractive_index_at_589_nm_by_polarisation": {"at 34° from c": 1.85, "along b": 1.91, "at 50° from a": 1.93}, "birefringence_at_long_wavelengths": 0.071, "birefringence_at_589_nm": 0.086, "abbe_number": 22, "onset_of_direct_absorption_at_1_per_μm_eV": 3.73, "onset_above_band_gap_eV": 0.19, "onset_of_direct_absorption_at_10_per_μm_eV": 4.13, "direct_absorption_at_589_nm_per_μm": 0, "efficiency_of_an_ideal_solar_cell_0.5_μm_thick_by_direct_absorption_percent": 0.6}, "structure": {"cell": {"a": 7.324, "b": 12.147, "c": 7.795, "beta": 105.61}, "sites": [["Cs", "4e", 0.0276, 0.2459, 0.3909], ["Cs", "4e", 0.334, 0.0082, 0.6312], ["Cs", "4e", 0.4475, 0.7072, 0.5013], ["Fe", "4e", 0.1584, 0.0103, 0.1433], ["O", "4e", 0.1142, 0.5318, 0.3924], ["O", "4e", 0.2613, 0.6073, 0.7924], ["O", "4e", 0.2982, 0.1382, 0.2168]], "relaxed_in": "r²SCAN+U (U = 2.5 eV on Fe)", "starting_structure": "a calculated one from the Materials Project"}, "ground_state": {"method": "r²SCAN+U", "program": "dft", "energy_above_hull_meV_per_atom": 0, "magnetic_order": "antiferromagnetic"}, "notes_on_the_results": {"notes": ["Every transition is moved up by 0.80 eV, which makes the least direct gap 3.55 eV, as in HSE06. That is also its band gap, to within 0.02 eV.", "The transition across r²SCAN+U's least direct gap, at Γ, is weak: its Kane energy 2|p|²/m is 0.25 eV, as a mean over polarisations. That is summed over the 2 transitions within about 0.03 eV of the lowest. The first transition at that point whose mean Kane energy is 1 eV or more lies 1.38 eV higher.", "Some polarisation reaches 1 per μm at 3.60 eV, and at 4.00 eV all of them do, a spread of 0.40 eV. The first polarisation lies along b and the last at 30° from c, 90° apart. In between, the strongest absorption falls back to 1.1 per μm, at 3.95 eV.", "Up to 11 eV, the mean ε₂, smoothed, has peaks of 0.97 at 4.3 eV, 2.7 at 5.1 eV and 3.4 at 7.1 eV."]}, "run_times": {"this_property": ["HSE06 single point with band energies (28 atoms, 12 k-points, bands at 6 k-points, spin-polarised): 95 s on 32 vCPUs (AMD EPYC).", "r²SCAN+U single point with independent-particle optics, 2 runs (28 atoms, 60 k-points, spin-polarised): 4.3 min (1 k-point for the optics, 75 empty bands) and 65 min (143 empty bands) on 16 vCPUs (AMD EPYC).", "Together these used 19 vCPU-hours."]}}